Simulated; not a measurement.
{"formula": "Y3CuGeSe7", "space_group": "P6_3", "property": "point defect", "of": {"defect": "Y vacancy"}, "method": {"name": "r²SCAN supercell at one k-point, searched from several starting structures in PBEsol, corrected for its size, and set against HSE06's band edges", "program": "VASP 6.6.1, with our DFT code for the band edges and the permittivity, and pydefect 0.10.1 for the correction", "known_error": "This sort of defect wasn't checked systematically, but donors' levels deeper than 0.1 eV were 0.4 eV from measured ones on average, and anion vacancies' 0.6 eV, and localised holes were up to 0.8 eV too deep; formation energies were 0.5 eV off for Schottky and Frenkel pairs, nearly all in halides, and a like calculation of neutral oxygen vacancies was 0.8 eV off."}, "notes": ["Charges from +3 to −3 were calculated, in a supercell of 48 atoms whose images lie 10.3 Å apart. There, at one mean-value k-point, away from Γ, VASP relaxed 49 defect structures with PBEsol, and then, with r²SCAN, the best at each charge that the defect held. A relaxation stops, often at its first step in the second functional, once it is predicted to gain under 4 meV more in the first or 8 meV in the second, and that gain is counted. One that runs out of steps may have up to 50 meV left. The size correction (after Kumagai and Oba) uses a static permittivity of 16.2 to 16.9 by axis.", "At a charge of −1 or above, the vacancy's holes can bond the anions around it in many ways. So further starting structures brought those anions together, or moved one towards the empty site. The most promising new structures, if any, were also relaxed in r²SCAN, and count where it finds them clearly lower. A still lower one isn't ruled out.", "The remaining notes are on the crystal's structure and ground state.", "r²SCAN puts Cu's and Ag's filled d levels too high, so such a compound's gap is typically 0.6 to 1.1 eV too narrow, and can close."], "caution": "Some of these results are doubtful; see the notes after them.", "structure": {"cell": {"a": 10.267, "c": 6.18}, "sites": [["Y", "6c", 0.1406, 0.3573, 0], ["Cu", "2a", 0, 0, 0.4282], ["Ge", "2b", "1/3", "2/3", 0.5832], ["Se", "2b", "1/3", "2/3", 0.2038], ["Se", "6c", 0.0938, 0.5724, 0.7456], ["Se", "6c", 0.1064, 0.2615, 0.4491]], "relaxed_in": "r²SCAN", "starting_structure": "a calculated one from the Materials Project"}, "values": {"host_band_gap_eV": 2.06, "stable_charges": [1, -2, -3], "further_charges_may_be_stable": true, "transition_levels": [{"charges": "+1/-2", "above_valence_band_eV": 0.46, "below_conduction_band_eV": 1.6}, {"charges": "-2/-3", "above_valence_band_eV": 1.02, "below_conduction_band_eV": 1.04, "kind": "hole localised at the defect"}], "formation_energy_with_fermi_level_at_valence_band_top_eV": {"+3": 2.75, "+1": 2.39, "-1": 3.61, "-2": 3.79, "-3": 4.8}, "formation_energy_with_fermi_level_in_mid_gap_eV": 1.71, "growth_for_these_energies": {"favours_the_defect": "most", "chemical_potentials_from_elements_at_0_K_eV": {"Y": -4.78}, "in_equilibrium_with": ["the phases into which the crystal would decompose, in its place", "elemental Ge", "solid GeSe₂ from the Materials Project", "solid Y₂Se₃ from the Materials Project"]}, "unpaired_electrons": {"+1": 0, "-2": 1, "-3": 0}}, "ground_state": {"method": "r²SCAN", "program": "our DFT code", "energy_above_hull_meV_per_atom": 9, "magnetic_order": "none"}, "notes_on_the_results": {"notes": ["Aligned by the mean electrostatic potential, HSE06's valence-band top lies 0.40 eV below r²SCAN's, and its conduction-band bottom 0.17 eV above r²SCAN's, whose gap is 1.49 eV with the supercell's settings. Unless it is said below, a deep level stays put while those edges move, so its depth changes by that edge's shift.", "The level (+1/−2) is where those two charges cross, but the charge 0 may be stable between them, since its hole might trap itself in so polar a crystal, and no distortion that would trap it was calculated. The charge of +1 may not be stable at all, since the state at a charge of 0 may lie lower. At the level (−2/−3) the hole is localised on a single Cu (one with 3 Se neighbours). Its energy is taken from the orbital that it empties, in the distorted cell with that orbital filled, since r²SCAN would spread it out, and moves with the valence-band top from r²SCAN to HSE06. In our tests holes that spread this far over their neighbours came out 0.2 to 0.3 eV too deep in a cell of the usual size.", "At a charge of −3, its 7 nearest Se (at first 2.85 to 3.22 Å away) move about 0.05 Å outwards, and its nearest Cu (at first 3.23 Å away) moves about 0.05 Å inwards. At a charge of +1, one Se atom nearby moves 2.3 Å towards the site, and then has 1 Cu at 2.28 Å and 2 Se at 2.43 to 2.56 Å. At a charge of −2 the defect has the localised hole. 43% of its orbital is on one Cu, with 26% in all on two Se nearby. The Cu's 3 bonds to Se, of 2.33 to 2.37 Å, shorten by between 0.00 and 0.06 Å.", "At a charge of −1 it or the atoms near it can rearrange, but the best such structure that was found misses being stable by 0.29 eV where it comes nearest: its 7 nearest Se (at first 2.85 to 3.22 Å away) move by up to 0.2 Å outwards and 0.4 Å inwards, and its nearest Cu (at first 3.23 Å away) moves about 0.05 Å outwards, and two Se have formed a bond of 2.53 Å.", "These energies put the crystal 9 meV per atom above its competing phases of other formulas, which is within the functional's error, so it is taken as level with them, which narrows the chemical potentials' range or fixes them.", "The following capture's numbers are only for information, and aren't settled, since the carrier is loosely trapped, and in GaN such a one's emission came out 0.8 eV too low. At a charge of −2 the defect can capture an electron from the conduction-band bottom, which frees 1.04 eV. The atoms then move, by 2.8 amu^½ Å in mass-weighted distance, and give 0.29 eV to phonons, so the emission peaks at 0.75 eV. Of that relaxation, 0.10 eV is the correction for the cell's size, mostly for the ions' polarisation beyond it. The motion and its forces are only those within the cell. By the forces that set off that motion, the phonons' mean energy is 19 meV, and so the Huang–Rhys factor is 15. That makes the band 0.18 eV wide at half its height in the cold, and 0.30 eV at 300 K. The two states' parabolas cross 0.48 eV up, which is the classical barrier to capture without light. Any error in HSE06's gap passes into these energies.", "These further numbers aren't settled. By r²SCAN's own states, at +3, +1, 0, −1, −2 and −3, without the trapped one, (0/−1) lies 0.60 eV inside the valence band, and (+1/−2) lies 0.48 eV above the valence-band top.", "With the Fermi level less than 0.46 eV below the conduction-band bottom its energy is below zero, so it would form until it had pushed the Fermi level back.", "The size correction reaches 1.7 eV, so the energy at a charge of −3 is less sure. Only the nearest neighbours are listed, so longer bonds may be left out."]}, "run_times": {"this_property": ["Our DFT code, r²SCAN single point (24 atoms, 36 k-points): 33 s on 4 vCPUs (AMD EPYC).", "Our DFT code, HSE06 single point with band energies (24 atoms, 45 k-points, bands at 2 k-points): 3.8 min on 32 vCPUs (AMD EPYC).", "Our DFT code, r²SCAN single point with band energies (24 atoms, 45 k-points, bands at 4 k-points): 33 s on 4 vCPUs (AMD EPYC).", "Our DFT code, r²SCAN DFPT Γ-point phonons, permittivity and Born charges with their ground state (24 atoms, 45 k-points, further k-points of its own for the field's response): 3.3 min on 16 vCPUs (AMD EPYC).", "pydefect, finite-size charge corrections, 63 runs: 2 to 3 s each on 4 vCPUs (Intel Xeon), summing to 2.2 min.", "Its runs, timed or not, include those on the perfect crystal, and any on an element, but not those behind its hull of competing phases."]}}